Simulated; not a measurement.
{"formula": "GaN", "space_group": "P6_3mc", "property": "the cohesive energy, and the share of it that comes from correlation", "method": {"name": "AFQMC on cohesion, starting from the crystal as relaxed in r²SCAN", "program": "Our DFT code; VASP 6.6.1", "as_run": ["Our DFT code calculated the energy by auxiliary-field quantum Monte Carlo (AFQMC) for the structure that r²SCAN relaxed, in a supercell of 12 atoms at one k-point, with a basis made from PBEsol's orbitals. VASP carried it to the infinite crystal by the random-phase approximation (RPA) on Hartree–Fock orbitals."], "by_quantity": ["cohesive energy: AFQMC"], "in_general": "Auxiliary-field quantum Monte Carlo (AFQMC), without a constraint, in a supercell of up to 168 electrons, carried to the infinite crystal by Hartree–Fock and the random-phase approximation (RPA). It leaves out vibrations and spin–orbit coupling. Our DFT code does the random walk, with harder atomic datasets than a ground state's, at their own cutoff. VASP gives Hartree–Fock and the RPA. Our own scripts choose the supercells, extrapolate in the basis and the k-mesh, and add the parts.", "caveats": ["The error is judged from tests against measurements, the walk's noise and the supercell's shape."]}, "notes": ["Our DFT code calculated the energy by auxiliary-field quantum Monte Carlo (AFQMC) for the structure that r²SCAN relaxed, in a supercell of 12 atoms at one k-point, with a basis made from PBEsol's orbitals. VASP carried it to the infinite crystal by the random-phase approximation (RPA) on Hartree–Fock orbitals.", "All of these leave out spin–orbit coupling, which lowers a free atom of Ga. That would make a measured cohesive energy lower by up to 0.04 eV per atom, which the error doesn't include.", "The error is judged from tests against measurements, the walk's noise and the supercell's shape. Much of it cancels between two forms of one formula, whose corrections have differed by about 0.02 eV per atom in our runs. The walk had 351 orbitals, and was carried to a complete basis by walking with more for each electron in a cell of 4 atoms. The last part of that way is by a rule that we fitted on smaller crystals and free atoms. It adds 0.41 eV per atom to the crystal's energy, which the free atoms' calculated part largely cancels."], "caution": "Some of these results are doubtful; see the notes after them.", "structure": {"cell": {"a": 3.183, "c": 5.183}, "sites": [["Ga", "2b", "1/3", "2/3", 0], ["N", "2b", "1/3", "2/3", 0.3769]], "relaxed_in": "r²SCAN", "starting_structure": "a calculated one from the Materials Project"}, "values": {"cohesive_energy_by_AFQMC_in_eV_per_atom": 4.61, "correction_by_AFQMC_to_the_cohesive_energy_in_eV_per_atom": 0.14, "share_of_the_cohesive_energy_that_comes_from_correlation_in_%": 46}, "notes_on_the_results": {"notes": ["Cohesive energy by AFQMC: 4.61 ± 0.13 eV per atom, from free atoms that are calculated in the same way, without zero-point motion.", "r²SCAN itself gives 4.47 eV per atom, so the correction by AFQMC is 0.14 ± 0.13.", "That correction is under twice its error, so it doesn't quite settle whether the two methods disagree.", "On the same structure, Hartree–Fock gives 2.49 eV per atom, and with the RPA's correlation on its orbitals it gives 4.13. The walk adds 0.48 to that, since the RPA overstates the free atoms' correlation more than the crystal's. So correlation gives 46 ± 1% of the cohesive energy."], "on_the_method": {"uncertainty_of_the_calculation": {"cohesive energy": "0.13 eV per atom"}}}, "run_times": {"this_calculation": ["Our DFT code, PBEsol ground state (4 atoms, 75 k-points): 1 s on 4 vCPUs (AMD EPYC).", "Our DFT code, free-projection AFQMC energy with its PBEsol orbitals (12 atoms, 1 k-point, 108 correlated electrons, 351 orbitals, statistical error of 0.8 meV per atom): 55 min on 32 vCPUs (Intel Xeon).", "Our DFT code, free-projection AFQMC energy with its PBEsol orbitals, 2 runs (4 atoms, 1 k-point, 36 correlated electrons): 1.7 min (117 orbitals, statistical error of 1.4 meV per atom) and 6.8 min (216 orbitals, statistical error of 1.6 meV per atom) on 16 vCPUs (AMD EPYC)."]}}